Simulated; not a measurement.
{"formula": "BePuF5", "space_group": "C2/c", "property": "band gap", "method": {"name": "HSE06, without phonons or spin–orbit coupling", "program": "dft", "known_error": "We have no test on such magnets, and in our tests on four magnetic dioxides of actinides HSE06 missed the measured gap by 0.3 eV on average."}, "notes": ["Spin–orbit coupling, which is left out, splits a partly filled f shell, and may change this gap markedly.", "Coordinates of k are in the reciprocal axes of the conventional cell.", "The remaining notes are on the crystal's structure and ground state.", "A partly filled 5f shell has several states in r²SCAN, and a calculation can end in one that is up to 0.1 eV per atom above the lowest, with another gap and another ranking of the magnetic orders.", "r²SCAN puts the filled 5f levels of plutonium too high and the empty ones too low, so the real gap may be much wider than r²SCAN's, as it was by 1.5 to 2 eV in our tests of three dioxides.", "r²SCAN can choose the wrong magnetic order, or give one to a crystal that really has none."], "caution": "The crystal's structure or ground state is in some doubt; see the notes after the results.", "values": {"band_gap_eV": 3.86, "gap_type": "direct", "valence_top_at": "Γ", "conduction_bottom_at": "Γ", "least_direct_gap_eV": 3.86, "band_gap_with_spin_orbit_eV": null}, "structure": {"cell": {"a": 8.729, "b": 7.522, "c": 8.022, "beta": 116.61}, "sites": [["Be", "4e", 0, 0.1504, 0.25], ["Pu", "4c", 0.25, 0.25, 0], ["F", "4e", 0, 0.6736, 0.25], ["F", "8f", 0.0948, 0.2663, 0.1665], ["F", "8f", 0.1323, 0.0299, 0.4052]], "relaxed_in": "r²SCAN", "starting_structure": "a calculated one from the Alexandria database"}, "ground_state": {"method": "r²SCAN", "program": "dft", "energy_above_hull_meV_per_atom": 117, "band_gap_eV": 1.16, "band_gap_with_spin_orbit_eV": 1.0, "magnetic_order": "ferromagnetic", "kind_of_order_is_decided_in_this_method": false}, "notes_on_the_results": {"notes": ["Both edges belong to the majority spin.", "The conduction bands are as low at the zone-boundary point k = (1, 0, 0), to within 0.01 eV.", "HSE06 with spin–orbit coupling isn't set up here for magnets. The change that the coupling makes in r²SCAN would leave a gap of 3.70 eV, but what it does to this partly filled shell there needn't hold in HSE06.", "The remaining notes are on the crystal's structure and ground state.", "The ground state's moments on plutonium are the spins alone, without the orbital moments that spin–orbit coupling brings. The real moments on plutonium, and their order, may be quite different, or they may vanish.", "The magnetic order is undecided, since the lowest states are too close to rank with confidence."]}, "run_times": {"this_property": ["HSE06 single point with band energies, 2 runs (14 atoms, 45 k-points, bands at 6 k-points, spin-polarised): 3.5 min each on 16 vCPUs (Intel Xeon).", "PBEsol+U single point, 2 runs (14 atoms, 12 k-points, spin-polarised): 8 to 20 s each on 4 vCPUs (Intel Xeon).", "PBEsol+U search for the lowest filling of the orbitals (14 atoms, 12 k-points, spin-polarised, light settings): 34 s on 4 vCPUs (Intel Xeon).", "Together these used 1.9 vCPU-hours."]}}